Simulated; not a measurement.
{"formula": "CaBi6O4(PO4)4", "space_group": "P-1", "property": "lattice thermal conductivity", "of": {"temperature_K": 600}, "method": {"name": "the phonons' Boltzmann equation with three-phonon, four-phonon and isotope scattering, and wave-like tunnelling between branches, on forces from r²SCAN", "program": "The DFT code, phono3py 4.13 and FourPhonon 1.3, with our own scripts for the force constants", "known_error": "In our tests near 300 K, some in PBEsol, crystals that were too anharmonic for this method or had imaginary modes came out at 0.3 to 4 times the measured value."}, "notes": ["An element's sites are numbered in the order in which the structure lists them.", "Wavevectors q are in the reciprocal axes of the conventional cell.", "The vibrations are calculated without spin–orbit coupling, which can shift them with such heavy atoms.", "The remaining notes are on the crystal's structure and ground state.", "With spin–orbit coupling a gap in r²SCAN is usually too narrow, so it needn't be nearer the real one than the gap without."], "caution": "Some of these results are doubtful; see the notes after them.", "structure": {"cell": {"a": 6.913, "b": 7.587, "c": 9.232, "alpha": 107.04, "beta": 93.77, "gamma": 112.47}, "sites": [["Ca", "1a", 0, 0, 0], ["Bi", "2i", 0.1895, 0.6973, 0.6748], ["Bi", "2i", 0.3372, 0.1327, 0.5123], ["Bi", "2i", 0.4315, 0.788, 0.0823], ["P", "2i", 0.0513, 0.2665, 0.7621], ["P", "2i", 0.3391, 0.3893, 0.2522], ["O", "2i", 0.0542, 0.7967, 0.4095], ["O", "2i", 0.1104, 0.8298, 0.146], ["O", "2i", 0.1205, 0.2432, 0.2692], ["O", "2i", 0.1491, 0.5008, 0.834], ["O", "2i", 0.225, 0.1846, 0.7603], ["O", "2i", 0.3192, 0.9079, 0.9015], ["O", "2i", 0.3446, 0.3136, 0.0794], ["O", "2i", 0.3589, 0.6086, 0.3078], ["O", "2i", 0.4472, 0.9713, 0.6349], ["O", "2i", 0.4798, 0.6212, 0.6483]], "relaxed_in": "r²SCAN", "starting_structure": "a measured one from the Crystallography Open Database"}, "values": {"conductivity_W_per_m_K": null}, "ground_state": {"method": "r²SCAN", "program": "dft", "energy_above_hull_meV_per_atom": 0, "magnetic_order": "none"}, "notes_on_the_results": {"notes": ["The conductivity isn't settled, since at 600 K the calculated widths of its phonons are on average 10.1% of their frequencies, and we trust this perturbation theory only up to 8%. Without four-phonon scattering, whose calculated rates are unsure once they are so high, the mean width would be 6.6%. The fitted force constants give no imaginary phonon.", "The solution itself came to 0.92 W/(m K), as a mean over directions. That and the figures below may be far off, and count as no values. In our tests, crystals that were too anharmonic mostly came out at 0.4 to 0.9 times their measured conductivities, but CuI at 4 times. The force constants were fitted to the forces in 142 randomly displaced supercells, with Born charges found by perturbation theory with r²SCAN.", "By direction, the solution came to 0.91 W/(m K) along a, 0.89 along b and 0.92 along c, and its principal values are 0.80, 0.94 and 1.02. The lowest lies 45° from a.", "The heat capacity is 2.75 MJ/(m³ K). In displacements as large as classical thermal motion's, the cubic forces are 18% of the harmonic ones. The strongest bonds set that figure, which says little of a loosely held atom. Over all the modes, most of which carry little heat, the phonons' widths are on average 10.1% of their frequencies, and would be 6.6% without four-phonon scattering. Four-phonon collisions make 24% of the scattering of those that carry the heat.", "Half of the heat is carried by phonons below 33 cm⁻¹, and nine tenths below 451, in a spectrum that reaches 1112 and whose widest gap runs from 612 to 929. Half is carried by free paths of over 5.9 nm, in modes that hold 0.41% of the heat capacity. Half is carried by phonons that are faster than 2.0 km/s, and half by those that live longer than 2.8 ps. These medians follow whichever modes still carry the heat, so more scattering can raise them.", "By frequency, in steps of 100 cm⁻¹ from zero, the shares of the heat are 76, 7, 4, 2, 2 and 4%, with 5% above 600. By branch, counted from the lowest at each wavevector, the first 6 carry 29, 25, 12, 3, 2 and 1%, and the other 87 together 29%.", "These are the 8 modes with the largest shares of the heat on this mesh of 175 wavevectors, each with its number of equivalent wavevectors, its frequency, speed and lifetime, and their joint share: branch 1 at q = (0, 0, 1/5), ×2, 17 cm⁻¹, 2.5 km/s, 14 ps, 4.8%; branch 1 at q = (1/7, 0, 0), ×2, 15 cm⁻¹, 2.4 km/s, 14 ps, 4.4%; branch 1 at q = (0, 1/5, 0), ×2, 20 cm⁻¹, 2.1 km/s, 11 ps, 3.2%; branch 2 at q = (1/7, −1/5, 0), ×2, 27 cm⁻¹, 2.6 km/s, 6.6 ps, 3.0%; branch 2 at q = (1/7, 0, 0), ×2, 22 cm⁻¹, 2.9 km/s, 6.5 ps, 2.9%; branch 2 at q = (0, 0, 1/5), ×2, 21 cm⁻¹, 2.5 km/s, 8.0 ps, 2.8%; branch 2 at q = (1/7, 0, −1/5), ×2, 26 cm⁻¹, 2.6 km/s, 7.3 ps, 2.7%; branch 3 at q = (1/7, 0, 0), ×2, 31 cm⁻¹, 3.9 km/s, 3.0 ps, 2.5%. The modes nearest Γ also stand for the longer waves that the mesh misses, so their shares, and those of the lowest frequencies, depend on the mesh. The four-phonon rates are sampled at random, so the lifetime and share of a mode that is scattered mostly that way can be far off.", "It would be 15% higher without four-phonon scattering, the same with one isotope of each element, and the same by relaxation times. Tunnelling between modes gives 63% of it, or 0.58 W/(m K), which is left out of the shares of the heat above. Our own correction for the longest sound waves, which phono3py's mesh samples poorly, gives 7% of the conductivity. In grains of 100 nm, whose walls scatter every phonon, it is 0.89 W/(m K), or 97% as much. That includes 0.58 W/(m K) of tunnelling, which was calculated again with the walls' scattering added to the modes' widths. Of the heat in those grains, tunnelling aside, half is carried below 38 cm⁻¹ and nine tenths below 492, and the lowest three branches carry 63%. With tunnelling, the conductivity within such a grain is 0.88 W/(m K) along a, 0.86 along b and 0.89 along c. Tunnelling isn't calculated again for the mean values without four-phonon scattering and with one isotope of each element, but is held at 0.58 W/(m K).", "By the fitted force constants, the lowest optical mode at Γ is 45 cm⁻¹, with 96% of its kinetic energy on Bi (57% on Bi3 and 32% on Bi1); and the lowest mode of the waves that double the cell, at q = (0, 1/2, 0), is 34 cm⁻¹, with 81% of its kinetic energy on Bi (34% on Bi1 and 26% on Bi2) and 13% on O. Under 40 cm⁻¹ the fit can be off by tens of cm⁻¹, and can hide a weak instability. A mode can be low because its atoms are heavy, so these shares needn't show which atom is held most loosely.", "At 600 K its phonons are strongly damped. Heat then also shifts their frequencies, which is left out, and can change the value by a third or more.", "A separate calculation of its harmonic spectrum, by frozen waves, found no imaginary mode at its own wavevectors.", "The remaining notes are on the crystal's structure and ground state.", "Without spin–orbit coupling, a wide gap in r²SCAN of an oxide of Bi is typically within about 10% of the measured edge of absorption."]}, "run_times": {"this_property": ["Drawing of randomly displaced supercells: 8 s on 4 vCPUs (AMD EPYC).", "r²SCAN single point, 140 runs: from 11 s (93 atoms, 4 k-points) to 48 s (155 atoms, 6 k-points) on 16 vCPUs (AMD EPYC), summing to 45 min.", "r²SCAN single point, 6 runs (93 atoms, 2 k-points): 23 to 29 s each on 4 vCPUs (AMD EPYC), summing to 2.5 min.", "r²SCAN DFPT permittivity and Born charges with their ground state (31 atoms, 24 k-points, further k-points of its own for the field's response): 27 s on 16 vCPUs (AMD EPYC).", "phono3py and FourPhonon, phonon Boltzmann transport with three-phonon scattering and randomly sampled four-phonon processes, after a fit of force constants to given forces (31 atoms, 175 three-phonon q-points): 34 min on 32 vCPUs (AMD EPYC).", "Together these used 30 vCPU-hours."]}}